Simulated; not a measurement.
{"formula": "V3Te", "space_group": "Pm-3n", "property": "Raman spectrum", "method": {"name": "harmonic modes at Γ, from force constants by perturbation theory in r²SCAN", "program": "The DFT code, with our own scripts for the modes and their symmetries", "known_error": "In our tests on 8 metals, half of 23 measured Raman lines were met within 2.1%, but three were 13 to 15% off."}, "notes": ["The lines' areas aren't calculated.", "The k-points can move a metal's low modes far: in our tests a denser mesh raised one by half in one metal, and made a large imaginary one real in another.", "The values leave out spin–orbit coupling."], "caution": "Some of these results are doubtful; see the notes after them.", "values": {"lines_allowed_by_symmetry": 2, "strongest_line_cm-1": null, "strongest_line_percent_of_area": null, "strongest_line_efficiency_1e-9_per_cm_per_sr": null, "total_efficiency_1e-9_per_cm_per_sr": null, "lines": [{"frequency_cm-1": 270, "symmetry": "Eg", "kinetic_energy_and_motion": "V 100%"}, {"frequency_cm-1": 277, "symmetry": "T2g", "kinetic_energy_and_motion": "V 100%"}], "optical_modes_by_where_symmetry_allows_them": {"Raman": "Eg + T2g", "infrared": "2T1u", "neither Raman nor infrared": "A2g + T1g + 2T2u"}}, "structure": {"cell": {"a": 4.882}, "sites": [["V", "6c", 0.25, 0, 0.5], ["Te", "2a", 0, 0, 0]], "relaxed_in": "r²SCAN", "starting_structure": "a calculated one from the Alexandria database"}, "ground_state": {"method": "r²SCAN", "program": "dft", "energy_above_hull_meV_per_atom": 130, "magnetic_order": "none"}, "notes_on_the_results": {"notes": ["In r²SCAN the crystal has no gap, so any laser would be in resonance.", "A separate calculation of its harmonic spectrum, by frozen waves, found no imaginary mode at its own wavevectors."]}, "run_times": {"this_property": ["r²SCAN DFPT Γ-point phonons with their ground state (8 atoms, 686 k-points): 86 s on 16 vCPUs (AMD EPYC)."]}}